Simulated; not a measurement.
{"formula": "K2Mn3(HPO3)4", "space_group": "R-3m", "property": "electric field gradients and quadrupole couplings", "method": {"name": "r²SCAN+U (U = 1.7 eV on Mn)", "program": "dft", "known_error": "In our tests on 74 crystals, none a known magnet or with a U, 83 quadrupole couplings lay typically 10% from the measured ones, but small ones can be far off, and in four salts with nearly degenerate d orbitals Fe's Mössbauer splittings were mostly 1.6 to 3 times too large."}, "notes": ["The gradients are for atoms at rest. Vzz is the tensor's principal value of largest size. A coupling is the size of eQVzz/h, for the isotope's tabulated quadrupole moment Q (Stone, IAEA, INDC(NDS)-0833, 2021). A site's number counts its element's sites in the structure's order.", "The gradients are those of the magnetic state, whose order, uneven filling of the orbitals or slight distortion can give a site a gradient or an asymmetry that the structure's symmetry forbids. Where it makes a site's atoms differ, the largest is given. An NQR line leaves out the hyperfine field of that order, which would split it.", "Our tests had no ²H. Where water or a CH₃, NH₃ or NH₄ group turns, a measured coupling is an average, and can be far smaller.", "The remaining notes are on the crystal's structure and ground state.", "In our tests on oxides of divalent Mn or Ni, the gap in r²SCAN with a U was mostly too narrow, by up to 1.8 eV.", "r²SCAN+U can choose the wrong magnetic order, or give one to a crystal that really has none."], "structure": {"cell": {"a": 5.452, "c": 35.162}, "sites": [["K", "6c", 0, 0, 0.1868], ["Mn", "3a", 0, 0, 0], ["Mn", "6c", 0, 0, 0.0847], ["H", "6c", 0, 0, 0.3438], ["H", "6c", 0, 0, 0.4019], ["P", "6c", 0, 0, 0.304], ["P", "6c", 0, 0, 0.4417], ["O", "18h", 0.1547, 0.8453, 0.5455], ["O", "18h", 0.1564, 0.8436, 0.7077]], "relaxed_in": "r²SCAN+U (U = 1.7 eV on Mn)", "starting_structure": "a measured one from the Crystallography Open Database"}, "values": {"sites": {"K": {"Vzz_1e21_V_per_m2": 1.2, "asymmetry": 0.0, "isotope": "39K", "quadrupole_coupling_size_MHz": 1.74, "highest_NQR_line_MHz": 0.872}, "Mn1": {"Vzz_1e21_V_per_m2": -1.05, "asymmetry": 0.03, "Vzz_axis": "along c", "isotope": "55Mn", "quadrupole_coupling_size_MHz": 8.39, "highest_NQR_line_MHz": 2.52}, "Mn2": {"Vzz_1e21_V_per_m2": 0.053, "asymmetry": 0.16, "Vzz_axis": "at 46° to its shortest bond (to O)", "isotope": "55Mn", "quadrupole_coupling_size_MHz": 0.426, "highest_NQR_line_MHz": 0.127}, "H1": {"Vzz_1e21_V_per_m2": 1.68, "asymmetry": 0.0, "isotope": "2H", "quadrupole_coupling_size_MHz": 0.116, "highest_NQR_line_MHz": 0.087}, "H2": {"Vzz_1e21_V_per_m2": 1.73, "asymmetry": 0.0, "isotope": "2H", "quadrupole_coupling_size_MHz": 0.119, "highest_NQR_line_MHz": 0.09}, "P1": {"Vzz_1e21_V_per_m2": -1.2, "asymmetry": 0.01}, "P2": {"Vzz_1e21_V_per_m2": -1.11, "asymmetry": 0.0}, "O1": {"Vzz_1e21_V_per_m2": 7.48, "asymmetry": 0.34, "isotope": "17O", "quadrupole_coupling_size_MHz": 4.63, "highest_NQR_line_MHz": 1.36}, "O2": {"Vzz_1e21_V_per_m2": 8.84, "asymmetry": 0.55, "isotope": "17O", "quadrupole_coupling_size_MHz": 5.47, "highest_NQR_line_MHz": 1.56}}}, "ground_state": {"method": "r²SCAN+U", "program": "dft", "energy_above_hull_meV_per_atom": 0, "magnetic_order": "antiferromagnetic"}, "notes_on_the_results": {"notes": ["By Löwdin's projections, Mn1's d orbitals hold 5.20 electrons, and dxy + dx²−y² − (dxz + dyz)/2 − dz² is 0.00, with z along the axis of Vzz; Mn2's d orbitals hold 5.20 electrons, and dxy + dx²−y² − (dxz + dyz)/2 − dz² is +0.01, with z along the axis of Vzz. These counts move charge from anions to cations, so they compare only between sites with like neighbours, and to about 0.03 electron. A positive imbalance makes Vzz more positive, but uneven p orbitals, which aren't counted, often outweigh it."]}, "run_times": {"this_property": ["r²SCAN+U single point with electric field gradients (50 atoms, 100 k-points, spin-polarised): 58 s on 16 vCPUs (AMD EPYC).", "r²SCAN+U single point (50 atoms, 100 k-points, spin-polarised): 1.7 min on 16 vCPUs (AMD EPYC).", "Together these used 42 vCPU-minutes."]}}